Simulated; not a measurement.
{"formula": "RbScSnTe3", "space_group": "P2_1/m", "property": "electric field gradients and quadrupole couplings", "method": {"name": "r²SCAN+rVV10", "program": "dft", "known_error": "In our tests on 74 crystals, 83 quadrupole couplings of various elements lay typically 10% from the measured ones, and within 25% four times in five, though small ones can be far off."}, "notes": ["The gradients are for atoms at rest. Vzz is the tensor's principal value of largest size. A coupling is the size of eQVzz/h, for the isotope's tabulated quadrupole moment Q (Stone, IAEA, INDC(NDS)-0833, 2021). A site's number counts its element's sites in the structure's order.", "Spin–orbit coupling is left out, which can move the gradients at and beside Sn and Te. In our tests it moved some heavy elements' by next to nothing, and Bi's in Bi₂Se₃ by over half.", "The remaining notes are on the crystal's structure and ground state.", "Without spin–orbit coupling, a narrow gap in r²SCAN+rVV10 of a compound of Sb, Te, Hg or Tl can be too wide as well as too narrow."], "caution": "Some of these results are doubtful; see the notes after them.", "values": {"sites": {"Rb": {"Vzz_1e21_V_per_m2": -2.82, "asymmetry": 0.28, "isotope": "87Rb", "quadrupole_coupling_size_MHz": 9.11, "highest_NQR_line_MHz": 4.62}, "Sc": {"Vzz_1e21_V_per_m2": -0.67, "asymmetry": 0.62, "Vzz_axis": "at 39° to its shortest bond (to Te)", "isotope": "45Sc", "quadrupole_coupling_size_MHz": 3.59, "highest_NQR_line_MHz": 0.738}, "Sn": {"Vzz_1e21_V_per_m2": -8.34, "asymmetry": 0.41}, "Te1": {"Vzz_1e21_V_per_m2": 33.1, "asymmetry": 0.06}, "Te2": {"Vzz_1e21_V_per_m2": -1.83, "asymmetry": 1.0}, "Te3": {"Vzz_1e21_V_per_m2": -23.3, "asymmetry": 0.52}}}, "structure": {"cell": {"a": 9.347, "b": 4.293, "c": 11.381, "beta": 109.79}, "sites": [["Rb", "2e", 0.2143, 0.25, 0.2622], ["Sc", "2e", 0.6292, 0.25, 0.1538], ["Sn", "2e", 0.1302, 0.25, 0.5544], ["Te", "2e", 0.1347, 0.25, 0.8038], ["Te", "2e", 0.5957, 0.25, 0.8921], ["Te", "2e", 0.6463, 0.25, 0.4222]], "relaxed_in": "r²SCAN+rVV10", "starting_structure": "a calculated one from the Alexandria database"}, "ground_state": {"method": "r²SCAN+rVV10", "program": "dft", "energy_above_hull_meV_per_atom": 9, "magnetic_order": "none"}, "notes_on_the_results": {"notes": ["Where the asymmetry is near 1, Vzz's sign and axis say little."]}, "run_times": {"this_property": ["r²SCAN+rVV10 single point with electric field gradients (12 atoms, 96 k-points): 13 s on 16 vCPUs (Intel Xeon)."]}}